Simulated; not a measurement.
{"formula": "NiCuAu4", "space_group": "C2/m", "property": "plasma frequency and Fermi velocity", "method": {"name": "r²SCAN", "program": "The DFT code and BoltzTraP2 26.3.1", "known_error": "In our tests on 28 metals, its plasma frequencies missed the measured ones by 13% in the median and were mostly too high, most of all in the magnets Fe and FeSn, at 1.7 and 2.6 times the measured."}, "notes": ["BoltzTraP2 interpolated the bands from 12844 irreducible k-points. The sums over the Fermi surface are at 300 K, without spin–orbit coupling. The plasma frequency is Drude's, unscreened. All electrons are taken to have one mean free path λ, which isn't calculated. Correlations that make electrons heavier are left out.", "These are the figures of the magnetic order that is given, and can change much with that order.", "The remaining notes are on the crystal's structure and ground state.", "r²SCAN can give a metal moments that are too large, or that the real one lacks, and can choose the wrong order."], "caution": "The crystal's structure or ground state is in some doubt; see the notes after the results.", "values": {"plasma_frequency_eV": 6.44, "rms_fermi_velocity_1e5_m_per_s": 8.28, "resistivity_times_mean_free_path_1e-16_ohm_m2": 10.9, "lowest_plasma_frequency_eV": 5.96, "highest_plasma_frequency_eV": 6.96, "resistivity_times_mean_free_path_along_best_axis_1e-16_ohm_m2": 9.92, "resistivity_times_mean_free_path_along_worst_axis_1e-16_ohm_m2": 12.4, "spin_polarisation_of_current_percent": 44}, "structure": {"cell": {"a": 14.031, "b": 2.856, "c": 4.99, "beta": 110.29}, "sites": [["Ni", "2a", 0, 0, 0], ["Cu", "2d", 0, 0.5, 0.5], ["Au", "4i", 0.1565, 0, 0.8217], ["Au", "4i", 0.3443, 0, 0.6803]], "relaxed_in": "r²SCAN", "starting_structure": "a calculated one from the Alexandria database"}, "ground_state": {"method": "r²SCAN", "program": "dft", "energy_above_hull_meV_per_atom": 89, "magnetic_order": "ferromagnetic", "kind_of_order_is_decided_in_this_method": false}, "notes_on_the_results": {"notes": ["The plasma frequency is 6.96 eV at 9° from c, 6.36 along b and 5.96 at 9° from the normal to the bc plane, with a root mean square of 6.44.", "The resistivity times λ is 9.92 × 10⁻¹⁶ Ω m² at 6° from the normal to the ab plane, 10.8 along b and 12.4 at 6° from a, with a harmonic mean of 10.9.", "The mean plasma frequency is 5.47 eV for the majority spin and 3.40 eV for the minority spin, which add in squares. In these sums the two spins have 0.15 and 0.21 states per eV and atom, with root-mean-square velocities of 11.0 and 5.68 × 10⁵ m/s. With one relaxation time, the current's spin polarisation is 44%, in favour of the majority spin.", "The remaining notes are on the crystal's structure and ground state.", "The magnetic order is undecided, since the lowest states are too close to rank with confidence."]}, "run_times": {"this_property": ["r²SCAN single point with band energies, 36 runs (6 atoms, 972 k-points, spin-polarised): from 26 s (bands at 213 k-points) to 65 s (bands at 676 k-points) on 16 vCPUs (Intel Xeon), summing to 26 min.", "BoltzTraP2, band interpolation and Boltzmann transport, 3 runs (6 atoms, 11 bands): from 17 s (213 irreducible k-points) to 26 s (1,675 irreducible k-points) on 4 vCPUs (AMD EPYC), summing to 60 s.", "BoltzTraP2, band interpolation and Boltzmann transport, 2 runs (6 atoms, 11 bands): 74 s (5,122 irreducible k-points) and 7.7 min (12,844 irreducible k-points) on 32 vCPUs (Intel Xeon).", "Together these used 12 vCPU-hours."]}}